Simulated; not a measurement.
{"formula": "ZnSnSb2", "space_group": "I-42d", "property": "point defect", "of": {"defect": "interstitial H"}, "method": {"name": "HSE06 supercell at one k-point, with the atoms held where r²SCAN+rVV10 left them after a search in PBEsol, and corrected for its size", "program": "VASP 6.6.1, with our DFT code for the band gap and the permittivities, our DFT code for the step to the valence-band top, and pydefect 0.10.1 for the correction", "known_error": "Hydrogen's levels were 0.09 eV from measured ones on average in eight semiconductors. Any check of this hybrid's levels against measurement, here or in the notes, used r²SCAN's step from the supercell's highest filled level to the valence-band top. None was repeated with the hybrid's own step, which is used here. That step is calculated in our DFT code, and is taken to be the same in VASP."}, "notes": ["Charges from +1 to −1 were calculated, in a supercell of 48 atoms whose images lie 11.8 Å apart. There, at one mean-value k-point, away from Γ, VASP relaxed nine defect structures with PBEsol, and then, with r²SCAN+rVV10, the best at each charge that the defect held. A relaxation stops, often at its first step in the second functional, once it is predicted to gain under 4 meV more in the first or 8 meV in the second, and that gain is counted. One that runs out of steps may have up to 50 meV left. The size correction (after Kumagai and Oba) uses a static permittivity of 15.2 to 15.4 by axis, from our DFT code's perturbation theory with r²SCAN. That functional gives this crystal a direct gap of only 0.26 eV, so the permittivity is a rough one, from a coarse k-mesh that avoids the points of high symmetry.", "Only its likeliest places were calculated, so a lower one may have been missed. Only the nearest neighbours are listed, so longer bonds may be left out.", "The remaining notes are on the crystal's structure and ground state.", "With spin–orbit coupling a gap in r²SCAN+rVV10 is usually too narrow, so it needn't be nearer the real one than the gap without."], "caution": "The crystal's structure or ground state is in some doubt; see the notes after the results.", "structure": {"cell": {"a": 6.277, "c": 12.607}, "sites": [["Zn", "4a", 0, 0, 0], ["Sn", "4b", 0, 0, 0.5], ["Sb", "8d", 0.2234, 0.25, 0.125]], "relaxed_in": "r²SCAN+rVV10", "starting_structure": "a calculated one from the Materials Project"}, "values": {"host_band_gap_eV": 0.57, "stable_charges": [1, -1], "transition_levels": [{"charges": "+1/-1", "above_valence_band_eV": 0.45, "below_conduction_band_eV": 0.12}]}, "ground_state": {"method": "r²SCAN+rVV10", "program": "our DFT code", "energy_above_hull_meV_per_atom": 0, "magnetic_order": "none"}, "notes_on_the_results": {"notes": ["VASP then ran HSE06 on two of the defect's structures and on the perfect cell, with the atoms held. Those are the states that were stable in r²SCAN or might become so, and the hybrid hasn't tested any other charge. The valence-band top is the perfect cell's highest level, moved by HSE06's own step from its k-point to the true top, and the gap of 0.6 eV is HSE06's by our DFT code. Spin–orbit coupling is left out, and may narrow that gap by up to a few tenths of an eV. The step from the perfect cell's highest filled level to the valence-band top is 0.55 eV, by two HSE06 runs in our DFT code on r²SCAN+rVV10's structures: the perfect supercell at its one k-point, and the crystal's own cell on a k-mesh. Having only one k-point shifts that level, usually downwards through the exact exchange, and counting the step from it cancels that error.", "As the Fermi level rises through the gap, the defect's charge goes from +1 to −1. (+1/−1) lies 0.45 eV above the valence-band top and 0.12 eV below the conduction-band bottom. It takes more than one electron at once (negative U), and there the charge 0 lies 0.12 eV higher by a hydrogen-like estimate.", "Counting from the valence-band top, the study from r²SCAN+rVV10's energies, in the same gap, has (+1/−1) at 0.34 eV.", "At a charge of +1, it has 1 Sb at 1.75 Å and 1 Zn at 1.82 Å. At a charge of −1, it has 1 Sb at 1.76 Å.", "The remaining notes are on the crystal's structure and ground state.", "In r²SCAN+rVV10, a gap as narrow as this crystal's is often half the real one, or less."]}, "run_times": {"this_property": ["Our DFT code, r²SCAN single point, 2 runs (8 atoms): 7 s (36 k-points) and 10 s (147 k-points) on 4 vCPUs (AMD EPYC).", "Our DFT code, r²SCAN single point with band energies, 5 runs (8 atoms): from 10 s (75 k-points, bands at 4 k-points) to 23 s (5×5×5 k-mesh, bands at 61 k-points) on 4 vCPUs (AMD EPYC), summing to 68 s.", "Our DFT code, HSE06 single point with band energies, 2 runs (8 atoms, 75 k-points, bands at 3 k-points): 73 s to 1.9 min each on 16 vCPUs (AMD EPYC).", "Our DFT code, r²SCAN DFPT permittivity and Born charges with their ground state (8 atoms, 32 k-points): 4.1 min on 4 vCPUs (AMD EPYC).", "Our DFT code, r²SCAN DFPT Γ-point phonons with their ground state (8 atoms, 32 k-points): 21 min on 4 vCPUs (AMD EPYC).", "pydefect, finite-size charge corrections, 11 runs: 2 to 3 s each on 4 vCPUs, summing to 24 s.", "Our DFT code, HSE06 single point of the perfect supercell for the step to the valence-band top (48 atoms, 1 k-point): 29 s on 16 vCPUs (Intel Xeon).", "Our DFT code, HSE06 single point with band edges for the step to the valence-band top (8 atoms, 100 k-points): 35 s on 16 vCPUs (Intel Xeon).", "Its runs, timed or not, include those on the perfect crystal, and the semilocal search for the defect's structures."]}}